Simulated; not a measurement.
{"conductor": "IrAl (CsCl type)", "fault": "a fault with a vector of about [0.67 -0.33 0.16], which began as the Al-rich antiphase boundary on (1 1 1), with the vector 1/2[1 -1 1]", "series": ["Planar faults in IrAl (CsCl type)", "The Al-rich antiphase boundary on (1 1 1), with the vector 1/2[1 -1 1], in CsCl type conductors"], "method_of_the_energies": "Plane-wave PAW DFT in our DFT code, at 0 K, without vibrations or spin–orbit coupling. The periodic cell has 46 atoms, and two faults about 20 Å apart, which an inversion makes alike. r²SCAN relaxed its atoms (to 0.015 eV/Å, on a coarser mesh, and without the program's test for saddles) and its third vector. The energies are single points on a mesh of 776 k-points in the whole zone, in 2 layers along the normal, with a Gaussian smearing of 0.15 eV extrapolated to none, and with the search for lower electronic states on. Those in PBEsol and RPBE are on r²SCAN's structures, scaled evenly to each method's own bulk volume. The plane waves fade out smoothly around 570 eV in r²SCAN, 450 eV in PBEsol and 450 eV in RPBE. The fault's energy is the excess over the perfect crystal, on the same k-points in the plane, so that much of their error cancels. This fault is off the crystal's composition, so its energy depends on the chemical potential of Al. It's given at that of elemental Al, the highest possible, at which the compound needn't be stable. It rises by 1.03 J/m² for each eV by which that potential is lower. Its negative value means that the compound isn't stable beside elemental Al.", "method_of_the_resistance": "Landauer transmission at zero bias between two semi-infinite perfect crystals, from plane-wave PAW DFT in our DFT code, in r²SCAN, PBEsol, LAK (the meta-GGA of Lebeda, Aschebrock and Kümmel) and PBEsol+SOC (with spin–orbit coupling), all on one structure. The junction's potential comes from a slab of 58 atoms, with about 15 Å or more of each crystal, k-points that span 38 Å or more, a Gaussian smearing of 0.1 eV and no search for lower electronic states. The program then solved that slab again with Fermi–Dirac occupations at 300 K, on k-points that it chose for an error of 2% in the resistance (1024 inequivalent ones in r²SCAN, where the table of runs counts the first run's). Each crystal's potential comes from a bulk run of its own. The plane waves fade out smoothly around 570 eV in r²SCAN, 330 eV in PBEsol, 570 eV in LAK and 330 eV in PBEsol+SOC. The conductance per area, G, is averaged over the electrons' energies at 300 K, with the atoms at rest, and is summed over 1,450 inequivalent k-points in r²SCAN, which the program refined. With G₁ and G₂ the perfect crystals' ballistic conductances, the specific resistance is 1/G − (1/G₁ + 1/G₂)/2, a formula that takes the arriving electrons' directions to be randomised. 1 fΩ m² is 10⁻¹⁵ Ω m². The junction is one fault of the periodic cell, cut midway to the next on each side, and not relaxed again.", "structure_found_by": "The crystal above a plane was moved by the vector, which has a part along the normal, so that atomic layers are missing or doubled there. The plane's place was chosen to leave it Al-rich. r²SCAN relaxed that from a shaken start, in its smallest repeat. So it's the sharp fault, with no search for a wider or rebuilt one.", "tests": "For four faults in Cu, Ru and NiAl, a cell about 1.5 times as long, on finer meshes, changed the energy by under 1% and the resistance by under 3%. On 15 ordered grain boundaries in 11 conductors, 25 Å of each crystal in the slab changed the resistance by at most 0.5%. As a second code, SIESTA with TBtrans repeated 21 of our smaller general boundaries and faults in PBEsol, on the same structures and by the same formula. Of those, 9 had guests, and all were drawn at random. Our DFT code's whole resistance differed from SIESTA's by a median 0.9%, and by at most 19%.", "lab_check": "We found no usable measurement of the resistance of a boundary or fault in such a compound. On elemental metals' clean boundaries this method missed its lab check, as in earlier studies, since real polycrystals resisted up to several times as much. These energies haven't been compared with measurements.", "geometry": {"r²SCAN_lattice_constants_A": [2.994, 2.994, 2.994], "further_slide_as_it_relaxed_A": 1.2, "Al_atoms_beyond_the_formula's_per_nm2": 6.4}, "doubts": ["Some of these results are doubtful; see the notes after them."], "energy_at_the_chemical_potential_of_elemental_Al_J_m2": {"r²SCAN": -0.226, "PBEsol": -0.115, "RPBE": -0.214}, "resistance": {"r²SCAN": {"specific_resistance_fOhm_m2": 5.75, "conductance_per_fOhm_m2": 0.1116, "perfect_crystal's_ballistic_conductance_per_fOhm_m2": 0.311, "percent_of_channels_reflected": 64.1, "program's_estimate_of_the_k_sum's_error_in_the_conductance_percent": 1.5}, "PBEsol": {"specific_resistance_fOhm_m2": 4.77, "conductance_per_fOhm_m2": 0.1278, "perfect_crystal's_ballistic_conductance_per_fOhm_m2": 0.327, "percent_of_channels_reflected": 60.9, "program's_estimate_of_the_k_sum's_error_in_the_conductance_percent": 1.5}, "LAK": {"specific_resistance_fOhm_m2": 7.23, "conductance_per_fOhm_m2": 0.09285, "perfect_crystal's_ballistic_conductance_per_fOhm_m2": 0.283, "percent_of_channels_reflected": 67.1, "program's_estimate_of_the_k_sum's_error_in_the_conductance_percent": 1.5}, "PBEsol+SOC": {"specific_resistance_fOhm_m2": 7.0, "conductance_per_fOhm_m2": 0.09757, "perfect_crystal's_ballistic_conductance_per_fOhm_m2": 0.307, "percent_of_channels_reflected": 68.3, "program's_estimate_of_the_k_sum's_error_in_the_conductance_percent": 1.6}}, "its_range_across_methods_as_percent_of_their_mean": 39.8, "resistivity_that_one_such_fault_across_a_line_every_10_nm_would_add_uOhm_cm": {"r²SCAN": 57.5, "PBEsol": 47.7, "LAK": 72.3, "PBEsol+SOC": 70.0}, "copper_by_the_same_methods": {"of": "the mean of six asymmetric high-angle grain boundaries", "specific_resistance_fOhm_m2": {"r²SCAN": 0.185, "PBEsol": 0.184, "LAK": 0.19}, "this_one's_over_that": {"r²SCAN": 31, "PBEsol": 26, "LAK": 38}}, "the_fault": {"about": "In r²SCAN, against the perfect crystal with as many atoms, so that the excess volume and the changes in pairs include the change of composition. An atom is disturbed if its dozen or so nearest neighbours lie, as a root mean square, over 0.26 Å from their places on either side, where one of the wrong element counts as missing.", "repeat's_area_A2": 15.5, "excess_volume_A3_per_A2": 0.38, "disturbed_atoms_per_nm2": 38.7, "thickness_of_their_layer_A": 4.6, "change_in_pairs_within_2.79_A_per_nm2": {"Al–Al": 12.9, "Al–Ir": -25.8, "Ir–Ir": 0.0}, "shortest_distances_A": {"Al–Al": {"here": 2.58, "in_the_bulk": 2.99}, "Al–Ir": {"here": 2.51, "in_the_bulk": 2.59}, "Ir–Ir": {"here": 2.97, "in_the_bulk": 2.99}}, "roomiest_hole's_distance_to_its_atoms_A": {"here": 2.11, "in_the_bulk": 1.67}}, "structure": {"repeat_in_the_plane_A": [[4.2336, 0.0, 0.0], [2.1168, 3.6664, 0.0]], "lower_crystal": {"fills_the_heights_below_A": -0.432, "vectors_A": [[-2.1168, -3.6664, 0.0], [2.1168, -3.6664, 0.0], [0.0, -2.4443, 1.7284]], "atoms_A": [["Ir", 0.0, 0.0, 0.0], ["Al", 0.0, 0.0, 2.593]]}, "atoms_between_A": [["Ir", 0.0, 0.0, 0.0], ["Al", 4.234, 2.445, 0.865], ["Ir", 2.119, 1.223, 1.725], ["Al", 0.002, 0.001, 2.597], ["Ir", 4.237, 2.446, 3.45], ["Al", 2.119, 1.224, 4.316], ["Ir", 0.003, 0.002, 5.177], ["Al", 4.237, 2.446, 6.064], ["Ir", 2.119, 1.224, 6.872], ["Al", 0.003, 0.001, 7.847], ["Ir", 4.254, 2.456, 8.642], ["Al", 2.105, 1.215, 9.386], ["Al", 5.29, 3.054, 10.866], ["Ir", 3.141, 1.813, 11.61], ["Al", 1.042, 0.601, 12.405], ["Ir", 5.276, 3.045, 13.38], ["Al", 3.159, 1.823, 14.188], ["Ir", 1.042, 0.6, 15.075], ["Al", 5.276, 3.045, 15.936], ["Ir", 3.158, 1.823, 16.802], ["Al", 1.043, 0.601, 17.655], ["Ir", 5.276, 3.046, 18.527], ["Al", 3.16, 1.824, 19.387], ["Ir", 1.044, 0.602, 20.252]], "upper_crystal": {"fills_the_heights_above_A": 20.684, "vectors_A": [[-2.1168, -3.6664, 0.0], [2.1168, -3.6664, 0.0], [0.0, -2.4443, 1.7284]], "atoms_A": [["Ir", 1.044, 0.602, 20.252], ["Al", 1.044, 0.602, 22.844]]}}, "notes_on_the_results": {"doubts": ["Its two sides slid by a further 1.2 Å, so its vector is now about [0.67 -0.33 0.16] in the conventional cell's three vectors, and its values aren't those of the ideal antiphase boundary.", "In r²SCAN, PBEsol, LAK and PBEsol+SOC: a crystal's potential in the slab strays from its bulk's by over 0.15 eV somewhere, so the slab may be too short."]}, "run_times": ["r²SCAN relaxation of the bulk, in our DFT code (2 atoms): 7 s on 16 vCPUs (AMD EPYC).", "r²SCAN relaxation of the faulted cell, in our DFT code (46 atoms): 14 s on one H200.", "r²SCAN single points of the grains' perfect crystals, in our DFT code (2 atoms): 10 s on one H100.", "r²SCAN single point of the bicrystal, in our DFT code (46 atoms): 40 s on one H200.", "r²SCAN single points of the grains' perfect crystals, in our DFT code (2 atoms): 17 s on one H200.", "PBEsol relaxation of the bulk, in our DFT code (2 atoms): 7 s on one H200.", "PBEsol single point of the bicrystal, in our DFT code (46 atoms): 20 s on one H200.", "PBEsol single points of the grains' perfect crystals, in our DFT code (2 atoms): 14 s on one H200.", "RPBE relaxation of the bulk, in our DFT code (2 atoms): 13 s on one H200.", "RPBE single point of the bicrystal, in our DFT code (46 atoms): 21 s on one H200.", "RPBE single points of the grains' perfect crystals, in our DFT code (2 atoms): 22 s on one H200.", "r²SCAN relaxation of the bulk, in our DFT code (1 atoms): 7 s on one H100.", "r²SCAN single point of elemental Al, in our DFT code (1 atoms): 7 s on one H200.", "PBEsol relaxation of the bulk, in our DFT code (1 atoms): 5 s on 16 vCPUs (AMD EPYC).", "PBEsol single point of elemental Al, in our DFT code (1 atoms): 6 s on 16 vCPUs (AMD EPYC).", "RPBE relaxation of the bulk, in our DFT code (1 atoms): 6 s on 16 vCPUs (AMD EPYC).", "RPBE single point of elemental Al, in our DFT code (1 atoms): 6 s on 16 vCPUs (AMD EPYC).", "r²SCAN transmission in our DFT code (58 atoms): 188 s on one H200.", "PBEsol transmission in our DFT code (58 atoms): 81 s on one H200.", "LAK transmission in our DFT code (58 atoms): 184 s on one H200.", "PBEsol+SOC transmission in our DFT code (58 atoms): 808 s on one H200."]}